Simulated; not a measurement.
{"formula": "Ti2Fe2Pt2GaAl", "space_group": "P-4m2", "property": "Bader charges", "method": {"name": "r²SCAN, with Bader's analysis of the density", "program": "our DFT code", "known_error": "In our tests on over 100 crystals, our DFT code's and VASP's mean charges of an element differed by 0.01 e in the median, and by about 0.3 e at most, in perchlorates, where our DFT code's match a calculation with all the electrons."}, "notes": ["A Bader charge is not an oxidation state: in a salt it's usually smaller, and in an alloy it also counts how the atoms share the space.", "Our own script averages the atoms' charges, and gives any maximum of the density on a bond between two like atoms of a non-metal or metalloid to those atoms.", "Electrons between the atoms, as in an electride, count as an atom's unless the density has a maximum there.", "The values leave out spin–orbit coupling.", "The remaining notes are on the crystal's structure and ground state.", "r²SCAN puts the magnetic metals Cr, Fe and Co too low in energy beside many of their compounds, so one that has been made can seem unstable, most of all where that element is among its competing phases.", "r²SCAN can give a metal moments that are too large, or that the real one lacks, and can choose the wrong order."], "caution": "The crystal's structure or ground state is in some doubt; see the notes after the results.", "structure": {"cell": {"a": 4.293, "c": 6.058}, "sites": [["Ti", "1a", 0, 0, 0], ["Ti", "1c", 0.5, 0.5, 0.5], ["Fe", "2g", 0, 0.5, 0.2476], ["Pt", "2g", 0, 0.5, 0.7448], ["Ga", "1b", 0.5, 0.5, 0], ["Al", "1d", 0, 0, 0.5]], "relaxed_in": "r²SCAN", "starting_structure": "a calculated one from the Open Quantum Materials Database"}, "values": {"mean_charges_e": {"Ti": 1.46, "Fe": -0.33, "Pt": -2.18, "Ga": 0.26, "Al": 1.84}, "mean_basin_volumes_Å3": {"Ti": 9.2, "Fe": 13.8, "Pt": 23.3, "Ga": 12.6, "Al": 6.2}}, "ground_state": {"method": "r²SCAN", "program": "our DFT code", "energy_above_hull_meV_per_atom": 22, "magnetic_order": "antiferromagnetic"}, "notes_on_the_results": {"notes": ["The remaining notes are on the crystal's structure and ground state.", "In its magnetic order, a distortion strains the crystal by up to 0.3%, which is averaged out in the structure that is given."]}, "run_times": {"this_property": ["Our DFT code, r²SCAN single point with Bader charges (16 atoms, 392 k-points, spin-polarised): 1.9 min on 16 vCPUs (AMD EPYC)."]}}